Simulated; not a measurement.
{"formula": "MgFe3Ru3P4", "space_group": "P-6m2", "property": "relaxed structure and formation energy", "method": {"name": "r²SCAN", "program": "dft", "known_error": "On magnetic metals in our tests, it missed measured formation enthalpies by 0.08 eV per atom and volumes by 2% on average. Its competing phases and elements may have used any of our builds. Put on one zero, their energies agreed within 0.13 meV per atom in nine of ten, but about one magnetic run in fifty ended in another state."}, "notes": ["A learned potential took the relaxation's first steps, and DFT finished it. No distortion of lower symmetry was looked for, except any that an order of spins or orbitals brings, so the crystal may be unstable against one.", "The hull is built from a list of measured and predicted phases of these elements, in the same method. Most of those were relaxed by a learned potential and then loosely by DFT, which in a few left the potential's cell as it was.", "In our tests the cohesive energies of 22 transition metals missed by 0.4 eV per atom on average, and a compound carries its elements' errors in proportion.", "The states at the Fermi level are averaged over about 0.1 eV.", "A label such as P1 counts that element's sites, in the structure's order.", "Our list of phases has no other structure of this formula, so none was compared.", "r²SCAN puts the magnetic metals Cr, Fe and Co too low in energy beside many of their compounds, so one that has been made can seem unstable, most of all where that element is among its competing phases. In our tests, the formation energies of CoSb, Co₂P, Zr₂Co, HfCo₂, FeGe, FeSi and Cr₃Si lay about 0.1 to 0.2 eV per atom above measured ones, but those of Pt's alloys with Cr or Fe (CrPt₃, FePt, FePt₃ and Fe₃Pt) lay about as far below.", "r²SCAN can give a metal moments that are too large, or that the real one lacks, and can choose the wrong order."], "caution": "Some of these results are doubtful; see the notes after them.", "structure": {"cell": {"a": 6.88, "c": 3.451}, "sites": [["Mg", "1a", 0, 0, 0], ["Fe", "3k", 0.1976, 0.8024, 0.5], ["Ru", "3j", 0.5328, 0.4672, 0], ["P", "1c", "1/3", "2/3", 0], ["P", "3k", 0.8185, 0.1815, 0.5]], "relaxed_in": "r²SCAN", "before_relaxation": {"source": "a calculated one from the Open Quantum Materials Database", "space_group": "P-6m2", "cell": {"a": 6.772, "c": 3.504}, "sites": [["Mg", "1a", 0, 0, 0], ["Fe", "3k", 0.1985, 0.8015, 0.5], ["Ru", "3j", 0.5337, 0.4663, 0], ["P", "1c", "1/3", "2/3", 0], ["P", "3k", 0.8217, 0.1783, 0.5]]}}, "values": {"formation_energy_eV_per_atom": -0.452, "energy_above_hull_meV_per_atom": 87, "cohesive_energy_eV_per_atom": 4.83, "band_gap_eV": 0.0, "states_at_fermi_level_per_eV_per_atom": 0.53, "unenhanced_sommerfeld_coefficient_mJ_per_K2_per_mol_of_atoms": 1.25, "density_g_per_cm3": 7.27, "volume_Å3_per_atom": 12.86, "magnetic_order": "antiferromagnetic", "kind_of_order_is_decided_in_this_method": true, "net_moment_μB_per_formula_unit": 0.0, "dimensions_of_bonding": 3, "is_polar": false, "nearest_neighbours_Å": {"Fe–P": 2.27, "Ru–P": 2.38, "Mg–P": 2.77}, "neighbours": {"Mg": "6 P at 2.77 Å and 6 Fe at 2.92 Å [MgP₆ trigonal prism]", "Fe": "4 P (2 at 2.27 and 2 at 2.36 Å), 4 Ru at 2.72 Å, 2 Fe at 2.80 Å and 2 Mg at 2.92 Å [FeP₄ tetrahedron, angles 94 to 113°]", "Ru": "5 P (1 at 2.38 and 4 at 2.43 Å), 4 Fe at 2.72 Å and 2 Ru at 2.76 Å", "P1": "6 Fe at 2.36 Å and 3 Ru at 2.38 Å", "P2": "2 Fe at 2.27 Å, 4 Ru at 2.43 Å and 2 Mg at 2.77 Å"}, "shortest_distances_of_other_pairs_Å": {"Mg–Mg": 3.45, "Mg–Ru": 3.46}, "lowest_mixture_of_other_formulas": [{"formula": "MgRu2P2", "space_group": "I4/mmm", "share_of_atoms": 0.455, "formation_energy_eV_per_atom": -0.723, "structure_is_by_analogy": true}, {"formula": "Fe3P", "space_group": "I-4", "share_of_atoms": 0.364, "formation_energy_eV_per_atom": -0.264, "structure_is_from": "the Materials Project"}, {"formula": "RuP", "space_group": "Pnma", "share_of_atoms": 0.182, "formation_energy_eV_per_atom": -0.631, "structure_is_from": "the Materials Project"}], "energy_above_that_mixture_meV_per_atom": 87}, "notes_on_the_results": {"notes": ["Through its 6 P, Mg shares faces with 2 Mg, edges with 6 Fe and 6 Ru, and corners with 12 Ru. Through its 4 P, Fe shares edges with 2 Mg, 2 Fe and 4 Ru, and corners with 8 Fe (Fe–P–Fe 94 to 140°) and 6 Ru. Through its 5 P, Ru shares edges with 2 Mg, 4 Fe and 4 Ru, and corners with 4 Mg, 6 Fe and 6 Ru (Ru–P–Ru 120 to 131°).", "The formation energy is relative to hcp Mg, ferromagnetic bcc Fe, hcp Ru and black P (measured enthalpies usually start from red P or else from white P, which lies higher).", "A non-collinear magnetic order, of which none was calculated, is likely to be lower.", "In its magnetic order, a distortion strains the crystal by up to 0.5% and shifts atoms by up to 0.02 Å, which is averaged out in the structure that is given."]}, "run_times": {"relaxation_and_ground_state": ["The learned potential PET-OMat, first guess at the structure, which DFT may not use (11 atoms): 8 s on 4 vCPUs (AMD EPYC).", "r²SCAN single point, 16 runs: from 12 s (11 atoms, 360 k-points, light settings) to 85 s (11 atoms, 686 k-points, spin-polarised) on 4 vCPUs (Intel Xeon), summing to 9.7 min.", "r²SCAN single point, 14 runs (22 atoms): from 14 s (180 k-points, light settings) to 52 s (180 k-points, spin-polarised, light settings) on 16 vCPUs, summing to 7.2 min.", "r²SCAN relaxation, 5 runs: from 6 s (11 atoms, 396 k-points, 5 steps) to 30 s (11 atoms, 270 k-points, spin-polarised, 7 steps) on 16 vCPUs, summing to 1.9 min.", "r²SCAN single point with band energies (22 atoms, 300 k-points, bands at 167 k-points, spin-polarised): 2.2 min on 16 vCPUs (Intel Xeon).", "Together these used 3.7 vCPU-hours."]}}